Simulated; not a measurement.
{"formula": "Sc5Zr", "space_group": "Amm2", "property": "magnetic moments under pressure", "method": {"name": "r²SCAN, from cells of slightly less and more volume with the shape and atoms relaxed, at 0 K", "program": "dft", "known_error": "In our tests of r²SCAN on three strongly magnetic metals, the net moment's fall with pressure was within 12% of the measured one in two of them, but three times too small in YFe₂, and in 29 crystals whose d ln m/d ln V was 1 or more, another meta-GGA found no magnetic order in half, and typically differed by a factor of two in the rest."}, "notes": ["The remaining notes are on the crystal's structure and ground state.", "r²SCAN can give a metal moments that are too large, or that the real one lacks, and can choose the wrong order."], "caution": "The crystal's structure or ground state is in some doubt; see the notes after the results.", "values": {"log_moment_slope_with_log_volume": 0.3, "hydrostatic_bulk_modulus_GPa": 61.5}, "structure": {"cell": {"a": 5.229, "b": 3.288, "c": 17.123}, "sites": [["Sc", "2a", 0, 0, 0], ["Sc", "2a", 0, 0, 0.331], ["Sc", "2a", 0, 0, 0.6631], ["Sc", "2b", 0.5, 0, 0.2189], ["Sc", "2b", 0.5, 0, 0.8896], ["Zr", "2b", 0.5, 0, 0.5527]], "relaxed_in": "r²SCAN", "starting_structure": "a calculated one from the Alexandria database"}, "ground_state": {"method": "r²SCAN", "program": "dft", "energy_above_hull_meV_per_atom": 19, "magnetic_order": "ferrimagnetic", "kind_of_order_is_decided_in_this_method": false}, "notes_on_the_results": {"notes": ["With 2% less and more volume (steps of 0.02 in ln V), and the shape and atoms relaxed, in the same magnetic order, the pressure changes by +1.27 and −1.19 GPa, which is a bulk modulus of 61.5 GPa. Each 1% of volume changes a by 0.38%, b by 0.30% and c by 0.31%.", "The integral of the spin density's size, which is 0.32 μB per atom, changes by −0.61% when squeezed and by +0.59% when stretched, so d ln m/d ln V is 0.30. The net moment changes by +0.008 and −0.009 μB per formula unit.", "The remaining notes are on the crystal's structure and ground state.", "Another structure of this formula, one from Alexandria in space group Cm, lies 10 meV per atom below the crystal.", "The magnetic order is undecided, since the lowest states are too close to rank with confidence."]}, "run_times": {"this_property": ["r²SCAN relaxation in a fixed cell, 6 runs (12 atoms, 375 k-points, spin-polarised): from 59 s (2 steps) to 4.5 min (3 steps) on 16 vCPUs, summing to 17 min."]}}